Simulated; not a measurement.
{"formula": "La2Mn2C2N", "space_group": "C2/m", "property": "magnetic ground state among collinear orders", "method": {"name": "r²SCAN", "program": "dft", "known_error": "On metals of V to Ni other than oxides and halides in our tests, it told rightly whether a magnet has a net moment or is an antiferromagnet in 82 of 96, made strong magnets' net moments 14% too large on average, and gave moments to 13 of 22 that have no magnetic order. Its competing phases and elements may have used any of our builds. Put on one zero, their energies agreed within 0.13 meV per atom in nine of ten, but about one magnetic run in fifty ended in another state."}, "notes": ["The moments are spins alone, and a site's is that within a sphere whose radius is about 0.4 of its atom's shortest bond.", "Plain r²SCAN's moments in the antiferromagnetic metals that we tested were about right where the measured ones are large, but 1 to 2 μB too high where those are about 2 μB or less. Plain r²SCAN also gives moments, small or large, to many metals that have no magnetic order."], "caution": "Some of these results are doubtful; see the notes after them.", "structure": {"cell": {"a": 10.56, "b": 3.47, "c": 6.523, "beta": 121.95}, "sites": [["La", "4i", 0.4339, 0, 0.6707], ["Mn", "4i", 0.2002, 0, 0.081], ["C", "4i", 0.1958, 0, 0.7577], ["N", "2a", 0, 0, 0]], "relaxed_in": "r²SCAN", "starting_structure": "a calculated one from the Alexandria database"}, "values": {"magnetic_order": "antiferromagnetic", "kind_of_order_is_decided_in_this_method": true, "net_moment_μB_per_formula_unit": 0.0, "site_moments_μB": {"Mn": [2.27, -2.27], "C": [0.11, -0.11]}, "list_of_orders": [{"order": "the ground state's order (spins opposed in all of the Mn–Mn pairs at 2.49 Å, all at 3.87 Å and all at 5.29 Å)", "energy_meV_per_magnetic_atom": -77}, {"order": "spins opposed in all of the Mn–Mn pairs at 2.49 Å, all at 3.87 Å and none at 5.29 Å", "energy_meV_per_magnetic_atom": -75}, {"order": "spins opposed in none of the Mn–Mn pairs at 2.49 Å, all at 3.87 Å and all at 5.29 Å", "energy_meV_per_magnetic_atom": -59}, {"order": "spins opposed in all of the Mn–Mn pairs at 2.49 Å, none at 3.87 Å and all at 5.29 Å", "energy_meV_per_magnetic_atom": -54}, {"order": "parallel spins", "energy_meV_per_magnetic_atom": 0}]}, "ground_state": {"method": "r²SCAN", "program": "dft", "energy_above_hull_meV_per_atom": 117}, "notes_on_the_results": {"notes": ["By their coarse meshes of k-points, the list's energies can be several meV off.", "Spins are opposed in all of the Mn–Mn pairs at 2.53 Å and in none at 3.47 Å. The spins form alternating (1 0 −1) layers, 1.7 Å apart. The pairs that N bridges at over 140° are Mn–N–Mn at 3.78 Å (180°), all opposed.", "This is the lowest state found from 18 collinear starts. The list's distances and energies, per Mn, are from rougher runs with fewer k-points, on the structure relaxed from parallel spins. With the two compared states relaxed and with the full k-points, this state lies 124 meV per Mn below parallel spins. The list leaves out further states, from −48 up."]}}